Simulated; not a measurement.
{"formula": "Ca5YSe6", "space_group": "C2/m", "property": "optical response and colour of a metal", "method": {"name": "r²SCAN+rVV10", "program": "dft", "known_error": "In our tests on 21 metals, its reflectance near 633 nm missed the measured one by 4 percentage points in the median, but by 19 to 28 in copper, TiN and AuAl₂, and in an earlier test by 38 in VN."}, "notes": ["The spectrum is that of independent particles, without local fields or spin–orbit coupling. The free electrons' damping isn't calculated, but taken as 0.1 eV. The transitions between bands are smeared by 0.1 eV, and their lifetimes, which would smooth peaks and dips, are left out.", "A reflectance is a flat surface's at normal incidence, and the colour is that of its mirror reflection in daylight. They and ε are means over polarisations. The film is free-standing and has that mean ε, and the sunlight is AM1.5G. The sphere is far smaller than the wavelength, and a value for a range is a mean over photon energy.", "The lowest plasmon is taken as the first energy at which ε₁ rises through zero with an ε₂ under 2, or under 5 if that zero is sharp. The strongest peak of energy loss can lie far higher."], "structure": {"cell": {"a": 7.183, "b": 12.437, "c": 7.181, "beta": 109.49}, "sites": [["Ca", "2a", 0, 0, 0], ["Ca", "4g", 0, 0.3321, 0], ["Ca", "4h", 0, 0.1665, 0.5], ["Y", "2d", 0, 0.5, 0.5], ["Se", "4i", 0.2541, 0, 0.7476], ["Se", "8j", 0.2468, 0.3356, 0.7472]], "relaxed_in": "r²SCAN+rVV10", "starting_structure": "a calculated one from the Alexandria database"}, "values": {"unscreened_plasma_energy_of_free_electrons_eV": 2.85, "polarisation_of_plasmon_and_onset": "none, as they are those of the mean ε", "lowest_plasmon_eV": 1.23, "interband_onset_eV": null, "width_of_clear_window_above_plasmon_eV": 2.36, "reflectance_percent": {"450 nm": 16, "550 nm": 13, "633 nm": 10, "650 nm": 9}, "permittivity_at_633_nm": {"ε1": 3.7, "ε2": 0.3}, "interband_ε2": {"0.5 eV": 0.32, "0.75 eV": 0.09, "1 eV": 0.03, "1.25 eV": 0.06, "1.5 eV": 0.15, "2 eV": 0.19, "3 eV": 0.16, "5 eV": 6.3}, "colour_CIELAB": {"L*": 42, "a*": -2, "b*": -9, "C*": 9}, "sunlight_absorbed_by_an_opaque_piece_percent": 73, "daylight_through_a_10_nm_film_percent": 94, "width_of_hyperbolic_range_eV": 0.0, "absorption_of_a_small_sphere_in_water_um2_per_um3": {"400 to 700 nm": 0.87, "700 to 1350 nm": 16}, "mean_interband_ε2_from_800_to_2500_nm": 0.1}, "ground_state": {"method": "r²SCAN+rVV10", "program": "dft", "energy_above_hull_meV_per_atom": 13, "magnetic_order": "none"}, "notes_on_the_results": {"notes": ["With the transitions between bands, the lowest plasmon lies at 1.23 eV, where the mean ε₁ rises through zero and ε₂, with the free electrons' part, is 0.49.", "Up to 8 eV, the mean ε₂ of the transitions between bands has a local peak of 7.6 at 6.2 eV. It is already over 1 at 0.3 eV, the lowest energy that is looked at, so no onset is given. But it falls under 1 higher up. Counting only energies below 5 eV, it stays there longest from 0.36 eV, and that stretch ends at 3.59 eV. It stays under 1 from the plasmon up to 3.59 eV, which is a clear window of 2.36 eV.", "Between 0.5 and 5 eV, a small sphere of it in water absorbs with its most prominent peak at 0.98 eV, where its cross-section for each volume is 109 μm² per μm³ and ε is −3.4 + 0.89i for the polarisation that absorbs most. The sphere's plasmon needs ε₁ near −3.5 and a small ε₂.", "From 7.60 eV to 7.77 eV, ε₁ is negative for one polarisation and positive for another. But to count as hyperbolic it has to be larger in size than ε₂ in both, and no such range is 0.05 eV wide. Within that stretch it comes nearest at 7.72 eV, where ε is −0.16 + 6.6i along b and 0.17 + 6.5i at 21° from c.", "The remaining notes are on the crystal's structure and ground state.", "The ground state's Fermi level lies about 0.7 eV above a gap of about 2.2 eV, with 1 electron between them for every 12 atoms."]}, "run_times": {"this_property": ["r²SCAN+rVV10 single point with independent-particle optics (12 atoms, 6×6×6 k-mesh, 195 bands, k·p interpolation between the k-points): 80 s on 16 vCPUs (AMD EPYC)."]}}